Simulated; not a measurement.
{"formula": "ErPdCu4", "space_group": "F-43m", "property": "electric field gradients and quadrupole couplings", "method": {"name": "r²SCAN", "program": "our DFT code", "known_error": "In our tests on 74 crystals, 83 quadrupole couplings of various elements lay typically 10% from the measured ones, and within 25% four times in five, though small ones can be far off."}, "notes": ["The gradients are for atoms at rest. Vzz is the tensor's principal value of largest size. A coupling is the size of eQVzz/h, for the isotope's tabulated quadrupole moment Q (Stone, IAEA, INDC(NDS)-0833, 2021).", "In our tests on five metals of lanthanides with 4f in the core, each relaxed in both codes, our DFT code's and VASP's gradients at atoms other than the lanthanide and Pt differed by up to a quarter, and small ones and their asymmetries by more.", "Any hyperfine field from the 4f moments of Er is left out.", "The remaining notes are on the crystal's structure and ground state.", "Er is calculated as trivalent, with its 4f electrons held in the core, so their moment and levels are left out. Its PAW file is pslibrary's, regenerated with an added f projector that was set by agreement with VASP."], "caution": "The crystal's structure or ground state is in some doubt; see the notes after the results.", "values": {"sites": {"Er": {"Vzz_1e21_V_per_m2": 0.0}, "Pd": {"Vzz_1e21_V_per_m2": 0.0}, "Cu": {"Vzz_1e21_V_per_m2": -3.16, "asymmetry": 0.0, "Vzz_axis": "along ⟨111⟩", "isotope": "63Cu", "quadrupole_coupling_size_MHz": 16.8, "highest_NQR_line_MHz": 8.4}}}, "structure": {"cell": {"a": 6.969}, "sites": [["Er", "4a", 0, 0, 0], ["Pd", "4c", 0.25, 0.25, 0.25], ["Cu", "16e", 0.6241, 0.6241, 0.6241]], "relaxed_in": "r²SCAN", "starting_structure": "a calculated one from the Materials Project"}, "ground_state": {"method": "r²SCAN", "program": "our DFT code", "energy_above_hull_meV_per_atom": 0, "magnetic_order_without_4f_moments": "none"}, "notes_on_the_results": {"notes": ["Among the atoms of Cu, Vzz lies along 4 different directions.", "By Löwdin's projections, Cu's d orbitals hold 9.74 electrons, and dxy + dx²−y² − (dxz + dyz)/2 − dz² is +0.01, with z along the axis of Vzz. These counts move charge from anions to cations, so they compare only between sites with like neighbours, and to about 0.03 electron. A positive imbalance makes Vzz more positive, but uneven p orbitals, which aren't counted, often outweigh it.", "The remaining notes are on the crystal's structure and ground state.", "Learned potentials relaxed some other structures of this formula and put them higher, and DFT didn't calculate them, so one may still be lower."]}, "run_times": {"this_property": ["Our DFT code, r²SCAN single point with electric field gradients, 2 runs (6 atoms): 19 s (13×13×13 k-mesh) and 29 s (17×17×17 k-mesh) on 4 vCPUs (AMD EPYC).", "Our DFT code, r²SCAN single point (6 atoms, 1,024 k-points): 15 s on 4 vCPUs (AMD EPYC).", "Together these used 4.2 vCPU-minutes."]}}